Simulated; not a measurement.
{"formula": "LiScSi2O6", "space_group": "C2/c", "property": "phonon spectrum", "method": {"name": "harmonic phonons by finite displacements in r²SCAN", "program": "Our DFT code for the forces and phonopy 4.13 for the interpolation, with our own scripts for the force constants and sums", "known_error": "In our tests of r²SCAN, 11 of 136 crystals with a measured structure had an imaginary mode, and in 7 crystals whose lowest mode was at 20i to 73i cm⁻¹, VASP's lay within 9 cm⁻¹ of it."}, "notes": ["The force constants are from frozen waves at 6 distinct wavevectors, on a superlattice that is at least 10 Å across.", "The LO–TO splitting is from Born charges and ε∞ found by perturbation theory in our DFT code with r²SCAN.", "The optical frequencies at Γ are without the shift of the longitudinal modes.", "The zone's boundary is listed only where a wave doubles the cell.", "The dispersion's lines are in the reciprocal axes of the conventional cell, and run from Γ up to the wave that doubles the primitive cell. A point with * is interpolated, which is least sure for the lowest branches, and can make a real mode imaginary. At ζ = 0 the longitudinal modes have their shift for that direction.", "A negative frequency is an imaginary one.", "Wavevectors q are in the reciprocal axes of the conventional cell.", "The remaining notes are on the crystal's structure and ground state.", "The gap in r²SCAN is typically 20 to 30% too narrow, by our tests."], "caution": "Some of these results are doubtful; see the notes after them.", "values": {"has_imaginary_modes": true, "most_imaginary_frequency_cm-1": -28, "most_imaginary_at": "q = (1, 0, 0)", "highest_frequency_cm-1": 1166, "optical_frequencies_at_gamma_cm-1": [89, 94, 126, 157, 170, 183, 196, 213, 224, 246, 248, 259, 274, 282, 285, 291, 299, 302, 313, 321, 327, 345, 356, 360, 364, 378, 388, 392, 397, 405, 413, 446, 456, 482, 494, 504, 520, 548, 566, 568, 579, 631, 667, 775, 775, 852, 854, 871, 933, 973, 999, 1005, 1016, 1019, 1025, 1075, 1084], "highest_longitudinal_frequency_at_gamma_cm-1": 1166, "frequencies_at_zone_boundary_cm-1": {"q = (1, 0, 0)": [-28, 80, 109, 123, 135, 156, 163, 168, 179, 220, 225, 228, 237, 256, 263, 276, 280, 297, 303, 305, 312, 319, 323, 325, 330, 352, 373, 378, 386, 394, 395, 417, 421, 445, 446, 461, 472, 486, 507, 517, 532, 540, 545, 591, 668, 671, 765, 785, 855, 861, 886, 959, 980, 991, 993, 1019, 1020, 1076, 1102, 1127], "q = (1/2, 1/2, 0)": [71, 75, 94, 102, 119, 133, 144, 174, 194, 195, 207, 231, 240, 251, 258, 272, 282, 294, 298, 305, 307, 323, 329, 332, 350, 355, 360, 366, 376, 388, 396, 402, 416, 438, 449, 470, 472, 482, 516, 531, 531, 561, 565, 584, 644, 676, 770, 780, 852, 855, 920, 934, 967, 986, 1018, 1019, 1033, 1059, 1086, 1137], "q = (1/2, 1/2, 1/2)": [78, 96, 132, 137, 157, 167, 199, 201, 204, 214, 234, 237, 257, 264, 271, 272, 283, 288, 290, 293, 299, 303, 303, 323, 334, 353, 356, 366, 377, 384, 393, 413, 420, 427, 456, 465, 486, 490, 504, 532, 553, 562, 570, 586, 680, 691, 710, 711, 863, 868, 897, 903, 968, 980, 1008, 1030, 1081, 1086, 1105, 1107], "q = (1, 0, 1/2)": [108, 108, 135, 135, 173, 173, 207, 207, 218, 218, 243, 243, 251, 251, 273, 273, 283, 283, 293, 293, 299, 299, 309, 309, 341, 341, 375, 375, 384, 384, 406, 406, 430, 430, 460, 460, 483, 483, 513, 513, 561, 561, 571, 571, 671, 671, 717, 717, 872, 872, 892, 892, 970, 970, 1038, 1038, 1087, 1087, 1097, 1097], "q = (0, 0, 1/2)": [110, 110, 131, 131, 164, 164, 167, 167, 196, 196, 236, 236, 249, 249, 272, 272, 287, 287, 293, 293, 307, 307, 316, 316, 339, 339, 350, 350, 365, 365, 422, 422, 424, 424, 457, 457, 481, 481, 522, 522, 560, 560, 594, 594, 686, 686, 706, 706, 878, 878, 896, 896, 982, 982, 997, 997, 1077, 1077, 1116, 1116]}, "dispersion_cm-1": {"(ζ, 0, 0)": {"ζ = 0": [0, 0, 0, 90, 94, 126, 157, 170, 183, 196, 215, 224, 246, 248, 259, 274, 282, 286, 291, 299, 313, 321, 327, 336, 345, 356, 364, 378, 379, 388, 392, 397, 406, 442, 455, 456, 482, 494, 504, 520, 548, 568, 579, 579, 646, 667, 775, 775, 852, 854, 933, 960, 973, 1005, 1016, 1017, 1025, 1075, 1082, 1084], "ζ = 1/2*": [45, 74, 81, 113, 124, 133, 153, 159, 185, 192, 210, 231, 243, 258, 265, 269, 284, 291, 299, 307, 308, 312, 317, 345, 345, 352, 364, 377, 381, 389, 395, 406, 420, 441, 445, 457, 485, 490, 507, 517, 544, 549, 559, 583, 653, 679, 768, 782, 853, 856, 910, 964, 969, 1000, 1003, 1018, 1021, 1075, 1095, 1106], "ζ = 1": [-28, 80, 109, 123, 135, 156, 163, 168, 179, 220, 225, 228, 237, 256, 263, 276, 280, 297, 303, 305, 312, 319, 323, 325, 330, 352, 373, 378, 386, 394, 395, 417, 421, 445, 446, 461, 472, 486, 507, 517, 532, 540, 545, 591, 668, 671, 765, 785, 855, 861, 886, 959, 980, 991, 993, 1019, 1020, 1076, 1102, 1127]}, "(0, ζ, 0)": {"ζ = 0": [0, 0, 0, 89, 94, 126, 157, 183, 184, 196, 213, 224, 246, 248, 259, 278, 282, 285, 299, 302, 308, 313, 321, 331, 345, 356, 360, 364, 388, 389, 397, 405, 413, 413, 446, 482, 494, 499, 520, 521, 566, 568, 571, 579, 631, 667, 775, 775, 852, 866, 871, 933, 973, 999, 1016, 1019, 1025, 1047, 1084, 1166], "ζ = 1/2*": [50, 89, 103, 109, 116, 122, 160, 173, 187, 196, 207, 218, 231, 248, 267, 273, 289, 291, 303, 309, 315, 319, 325, 331, 339, 353, 360, 366, 378, 390, 400, 409, 419, 429, 456, 474, 478, 488, 514, 519, 542, 553, 558, 589, 655, 669, 770, 780, 854, 864, 875, 952, 969, 993, 1011, 1019, 1022, 1065, 1082, 1153], "ζ = 1": [-28, 80, 109, 123, 135, 156, 163, 168, 179, 220, 225, 228, 237, 256, 263, 276, 280, 297, 303, 305, 312, 319, 323, 325, 330, 352, 373, 378, 386, 394, 395, 417, 421, 445, 446, 461, 472, 486, 507, 517, 532, 540, 545, 591, 668, 671, 765, 785, 855, 861, 886, 959, 980, 991, 993, 1019, 1020, 1076, 1102, 1127]}, "(0, 0, ζ)": {"ζ = 0": [0, 0, 0, 89, 94, 126, 157, 170, 183, 196, 213, 224, 246, 248, 263, 274, 282, 291, 292, 299, 311, 313, 321, 327, 345, 356, 362, 364, 378, 388, 392, 397, 410, 413, 456, 482, 494, 504, 520, 548, 565, 568, 579, 589, 633, 667, 775, 775, 852, 854, 888, 933, 973, 1000, 1005, 1016, 1025, 1075, 1084, 1136], "ζ = 1/4*": [67, 78, 117, 129, 143, 147, 172, 179, 182, 203, 224, 230, 233, 241, 266, 268, 273, 273, 280, 302, 302, 311, 317, 326, 340, 349, 355, 369, 371, 385, 399, 407, 419, 435, 445, 476, 483, 505, 523, 545, 547, 569, 573, 601, 639, 673, 740, 757, 865, 867, 885, 924, 977, 987, 1001, 1008, 1050, 1084, 1090, 1132], "ζ = 1/2": [110, 110, 131, 131, 164, 164, 167, 167, 196, 196, 236, 236, 249, 249, 272, 272, 287, 287, 293, 293, 307, 307, 316, 316, 339, 339, 350, 350, 365, 365, 422, 422, 424, 424, 457, 457, 481, 481, 522, 522, 560, 560, 594, 594, 686, 686, 706, 706, 878, 878, 896, 896, 982, 982, 997, 997, 1077, 1077, 1116, 1116]}}, "density_of_states": {"bin_width_cm-1": 100, "percent_of_modes": [3, 12, 18, 19, 12, 10, 3, 3, 5, 6, 8, 2], "percent_imaginary": "<0.1"}, "mean_frequency_cm-1": null, "zero_point_energy_meV_per_atom": null, "vibrational_entropy_J_per_K_mol_atoms": null, "isochoric_heat_capacity_J_per_K_mol_atoms": null}, "structure": {"cell": {"a": 9.783, "b": 8.986, "c": 5.359, "beta": 110.36}, "sites": [["Li", "4e", 0, 0.2545, 0.25], ["Sc", "4e", 0, 0.6065, 0.25], ["Si", "8f", 0.2002, 0.0866, 0.7225], ["O", "8f", 0.1212, 0.4159, 0.1583], ["O", "8f", 0.1279, 0.2483, 0.6499], ["O", "8f", 0.1455, 0.0102, 0.948]], "relaxed_in": "r²SCAN", "starting_structure": "a measured one from the Crystallography Open Database"}, "ground_state": {"method": "r²SCAN", "program": "our DFT code", "energy_above_hull_meV_per_atom": 0, "magnetic_order": "none"}, "notes_on_the_results": {"notes": ["There are imaginary modes at 1 of the 6 wavevectors that were calculated. The lowest calculated mode is 28i cm⁻¹ at the zone-boundary point q = (1, 0, 0). It has 84% of its kinetic energy on O. O moves furthest. So the crystal would distort at 0 K, unless zero-point motion prevents it. Heat can make such a structure stable, which harmonic phonons can't show.", "The sums over the modes don't count as values, since they need every mode to be real. With every imaginary mode taken as a real one of the same size, the sums over the zone give a mean frequency of 485 cm⁻¹, a zero-point energy of 90.2 meV per atom, and at 298 K an entropy of 14.4 and a heat capacity of 16.3 J/(K·mol of atoms). The lowest gap in the spectrum runs from 605 to 629 cm⁻¹."]}, "run_times": {"this_property": ["Our DFT code, r²SCAN single point, 33 runs (20 atoms, 64 k-points): 19 to 29 s each on 4 vCPUs (AMD EPYC), summing to 13 min.", "Our DFT code, r²SCAN single point, 108 runs (40 atoms, 32 k-points): 12 to 24 s each on 16 vCPUs (AMD EPYC), summing to 29 min.", "Our DFT code, r²SCAN DFPT permittivity and Born charges with their ground state (20 atoms, 45 k-points, further k-points of its own for the field's response): 10 s on 16 vCPUs (AMD EPYC).", "phonopy, phonon spectrum and thermal properties from given force constants (20 atoms): 7 s on 4 vCPUs (AMD EPYC).", "phonopy, phonon density of states from given force constants (20 atoms): 4 s on 4 vCPUs (AMD EPYC).", "phonopy, phonon dispersion from given force constants (20 atoms): 1 s on 4 vCPUs (AMD EPYC).", "Together these used 8.8 vCPU-hours."]}}